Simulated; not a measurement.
{"formula": "K3TeS2", "space_group": "P-62m", "property": "band gap", "method": {"name": "HSE06, without phonons or spin–orbit coupling, but for the values that name the coupling", "program": "dft", "known_error": "In our tests on 150 semiconductors to which it gave 1 to 4 eV, HSE06 missed the measured gap by 0.3 eV on average, and was up to about 1 eV too narrow in ionic ones."}, "notes": ["The change that spin–orbit coupling makes to the gap is from HSE06 made self-consistent with it.", "In our tests on 16 gaps under 4 eV, HSE06 with the coupling was 0.2 eV narrower than measured on average, and it can be 1 eV narrower in an ionic crystal."], "structure": {"cell": {"a": 8.802, "c": 6.115}, "sites": [["K", "3f", 0.34, 0, 0], ["K", "3g", 0.6248, 0, 0.5], ["Te", "2e", 0, 0, 0.2739], ["S", "4h", "1/3", "2/3", 0.1759]], "relaxed_in": "r²SCAN+rVV10", "starting_structure": "a calculated one from the Open Quantum Materials Database"}, "values": {"band_gap_eV": 1.1, "gap_type": "indirect", "valence_top_at": "Γ", "conduction_bottom_at": "A", "least_direct_gap_eV": 1.84, "least_direct_gap_at": "A", "band_gap_with_spin_orbit_eV": 0.88, "least_direct_gap_with_spin_orbit_eV": 1.84}, "ground_state": {"method": "r²SCAN+rVV10", "program": "dft", "energy_above_hull_meV_per_atom": 42, "band_gap_eV": 0.62, "band_gap_with_spin_orbit_eV": 0.44, "magnetic_order": "none"}, "run_times": {"this_property": ["HSE06 single point with band energies, 2 runs (12 atoms): 17 s (12 k-points, bands at 1 k-point) and 19 s (45 k-points, bands at 4 k-points) on 16 vCPUs.", "HSE06+SOC single point with band energies (12 atoms, 12 k-points, bands at 1 k-point): 59 s on 16 vCPUs (AMD EPYC).", "Together these used 25 vCPU-minutes."]}}